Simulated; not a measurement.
{"formula": "PdF2", "space_group": "P4_2/mnm", "property": "pair of antisites", "of": {"defect": "F and Pd on each other's sites", "charge": 0}, "method": {"name": "r²SCAN supercell, relaxed in a fixed cell", "program": "dft", "known_error": "It wasn't checked against measurement; in our tests larger cells changed it by up to 0.52 eV, and may change it by more where the two atoms aren't neighbours or leave their sites."}, "notes": ["Two nearby atoms of unlike elements, from among F and Pd, were exchanged in an antiferromagnetic supercell of 72 atoms that repeats every 10.0 Å, and all atoms were relaxed in the fixed cell.", "Only the neutral defect was calculated, though in a crystal with a gap a charged one may cost less.", "The remaining notes are on the crystal's structure and ground state.", "r²SCAN can choose the wrong magnetic order, or give one to a crystal that really has none."], "caution": "Some of these results are doubtful; see the notes after them.", "values": {"energy_to_exchange_two_nearby_atoms_eV": 4.41}, "structure": {"cell": {"a": 5.017, "c": 3.348}, "sites": [["Pd", "2a", 0, 0, 0], ["F", "4f", 0.303, 0.303, 0]], "relaxed_in": "r²SCAN", "starting_structure": "a measured one from the Crystallography Open Database"}, "ground_state": {"method": "r²SCAN", "program": "dft", "energy_above_hull_meV_per_atom": 0, "magnetic_order": "antiferromagnetic"}, "notes_on_the_results": {"notes": ["Those differ slightly, which adds to the error of any difference between the runs, and can by itself fail a check.", "The cheapest pair that stays exchanged is F–Pd (2.15 Å), whose exchange takes 4.41 eV.", "The mean distance to the atoms that were nearest to each site goes from 2.17 to 2.33 Å with Pd on F's site (1 F and 2 Pd, which end at 1.89 to 2.54 Å) and from 2.17 to 2.39 Å with F on Pd's site (1 Pd and 5 F, which end at 1.89 to 2.55 Å). Those atoms are each site's nearest before the swap, and needn't be so afterwards. The distances that shorten by 0.4 Å or more, to under 3.6 Å, are 4 F–Pd from 3.81 to 3.39 Å and 4 F–F from 3.63 to 3.20 Å. One Pd atom moves by 0.6 Å.", "The exchanged atoms' moments: Pd +0.5 μB, against +1.3 on its own site. Each is counted in a sphere whose size follows the atom's shortest bond, so part of a change can come from that. It has a net moment of 1.01 μB. This cell's electrons don't divide between the spins in whole numbers, as a lone defect's would, so its moment is unsure. The crystal's gap in r²SCAN is 1.45 eV, and the swap leaves 2.0 empty states in it, about 0.4 eV above the valence band (from 0.2 to 0.6 eV in this cell), and 1.0 empty states in it, about 0.9 eV above the valence band. Further empty levels lie down to about 0.1 eV under the conduction band, and its filled levels lie up to about 0.2 eV above the valence band.", "A learned potential (PET-OMat) gave DFT its first guess. It also pushed the atoms around this pair to look for other minima, and the lowest that it reached in that way went back in DFT. F–Pd (2.18 Å) doesn't count, since on relaxing one of the two atoms goes back to its own site. But the exchange of F–Pd (2.18 Å) then leaves another defect, with an atom of F 1.5 Å from the nearest F site. That takes only about 3.8 eV, on the relaxation's k-points and with no further check, so the crystal may disorder more easily than its swap suggests. The relaxation kept any symmetry that the pair has, which may be all that stops its atoms from going back.", "The remaining notes are on the crystal's structure and ground state.", "Without a U, the gap in r²SCAN of a compound with moments on an open d shell can be several times too narrow."]}, "run_times": {"this_property": ["The learned potential PET-OMat, relaxations of a supercell with an antisite pair (72 atoms, 2 defect positions): 99 s on 16 vCPUs (AMD EPYC).", "r²SCAN relaxation in a fixed cell, 4 runs (72 atoms, 8 k-points, spin-polarised): from 59 s (6 steps) to 5.0 min (15 steps) on 16 vCPUs (Intel Xeon), summing to 10 min.", "r²SCAN single point, 6 runs (72 atoms, spin-polarised): from 43 s to 96 s (both of those: 8 k-points) on 16 vCPUs (Intel Xeon), summing to 6.2 min.", "r²SCAN single point, 2 runs (6 atoms, spin-polarised): 9 s (96 k-points) and 15 s (324 k-points) on 4 vCPUs (Intel Xeon).", "r²SCAN single point (72 atoms, 8 k-points, spin-polarised): 89 s on 16 vCPUs (AMD EPYC).", "Together these used 5.2 vCPU-hours.", "Its runs, timed or not, include those on the perfect crystal."]}}